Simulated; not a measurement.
{"formula": "CsLi2I3", "space_group": "P-4m2", "property": "Bader charges", "method": {"name": "r²SCAN+rVV10, with Bader's analysis of the density", "program": "our DFT code", "known_error": "In our tests on over 100 crystals, our DFT code's and VASP's mean charges of an element differed by 0.01 e in the median, and by about 0.3 e at most, in perchlorates, where our DFT code's match a calculation with all the electrons."}, "notes": ["A Bader charge is not an oxidation state: in a salt it's usually smaller, and in an alloy it also counts how the atoms share the space.", "Our own script averages the atoms' charges, and gives any maximum of the density on a bond between two like atoms of a non-metal or metalloid to those atoms.", "The values leave out spin–orbit coupling.", "The remaining notes are on the crystal's structure and ground state.", "The gap of a halide in r²SCAN+rVV10 is typically 25 to 35% too narrow, by our tests.", "With spin–orbit coupling a gap in r²SCAN+rVV10 is usually too narrow, so it needn't be nearer the real one than the gap without."], "values": {"mean_charges_e": {"Cs": 0.81, "Li": 0.89, "I": -0.87}, "mean_basin_volumes_Å3": {"Cs": 39.1, "Li": 4.2, "I": 57.8}}, "structure": {"cell": {"a": 4.529, "c": 10.781}, "sites": [["Cs", "1a", 0, 0, 0], ["Li", "2g", 0, 0.5, 0.356], ["I", "1d", 0, 0, 0.5], ["I", "2f", 0.5, 0.5, 0.2058]], "relaxed_in": "r²SCAN+rVV10", "starting_structure": "a calculated one from the Materials Project"}, "ground_state": {"method": "r²SCAN+rVV10", "program": "our DFT code", "energy_above_hull_meV_per_atom": 5, "magnetic_order": "none"}, "run_times": {"this_property": ["Our DFT code, r²SCAN+rVV10 single point with Bader charges (6 atoms, 192 k-points): 21 s on 4 vCPUs (Intel Xeon)."]}}